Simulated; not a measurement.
{"formula": "Cm2RuH6", "space_group": "Fm-3m", "property": "relaxed structure and formation energy", "method": {"name": "r²SCAN", "program": "dft", "known_error": "On compounds of Pa to Cm in our tests, with or without rVV10, it missed over 50 measured formation enthalpies by 0.07 to 0.08 eV per atom and 147 volumes by 2.2% on average."}, "notes": ["DFT took every step of the relaxation. No distortion of lower symmetry was looked for, except any that an order of spins or orbitals brings, so the crystal may be unstable against one.", "The values with spin–orbit coupling rest on a further run, with no atom moved and the spins started along c. All the others leave it out. With Pa to Cm we haven't tested the coupling's effect on the formation energy against measurement, and it can differ much between functionals and between programs.", "The hull is built from a list of measured and predicted phases of these elements, in the same method. Most of those were relaxed by a learned potential and then loosely by DFT, which in a few left the potential's cell as it was.", "In our tests the cohesive energies of 22 transition metals missed by 0.4 eV per atom on average, and a compound carries its elements' errors in proportion.", "In our tests the cohesive energies of Th to Cm missed by up to 1 eV per atom.", "The density takes Cm's mass number as 247.", "The states at the Fermi level are averaged over about 0.1 eV.", "The formation energy leaves out zero-point energy, which matters with so much hydrogen.", "Our list of phases has no other structure of this formula, so none was compared.", "Nearly all the compounds of Cm from which the hull is built are copies of like elements' compounds, so a missing competing phase is likelier than usual.", "Curium has no stable isotope, so this crystal is radioactive.", "r²SCAN can choose the wrong magnetic order in a metal."], "structure": {"cell": {"a": 7.255}, "sites": [["Cm", "8c", 0.25, 0.25, 0.25], ["Ru", "4a", 0, 0, 0], ["H", "24e", 0.2397, 0, 0]], "relaxed_in": "r²SCAN", "before_relaxation": {"source": "a guess, made by putting other elements into another crystal's structure, with its cell estimated from like compounds, by learned potentials and a fit to DFT's volumes", "space_group": "Fm-3m", "cell": {"a": 7.249}, "sites": [["Cm", "8c", 0.25, 0.25, 0.25], ["Ru", "4a", 0, 0, 0], ["H", "24e", 0.2394, 0, 0]]}}, "values": {"formation_energy_eV_per_atom": -0.511, "energy_above_hull_meV_per_atom": 30, "cohesive_energy_eV_per_atom": 3.61, "band_gap_eV": 0.0, "states_at_fermi_level_per_eV_per_atom": 0.32, "unenhanced_sommerfeld_coefficient_mJ_per_K2_per_mol_of_atoms": 0.74, "density_g_per_cm3": 10.46, "volume_Å3_per_atom": 10.61, "magnetic_order": "ferromagnetic", "kind_of_order_is_decided_in_this_method": true, "net_moment_μB_per_formula_unit": 14.97, "formation_energy_with_spin_orbit_eV_per_atom": -0.504, "band_gap_with_spin_orbit_eV": 0.0, "states_at_fermi_level_with_spin_orbit_per_eV_per_atom": 0.34, "dimensions_of_bonding": 3, "is_polar": false, "nearest_neighbours_Å": {"Ru–H": 1.74, "Cm–H": 2.57}, "neighbours": {"Cm": "12 H at 2.57 Å and 4 Ru at 3.14 Å [CmH₁₂ cuboctahedron]", "Ru": "6 H at 1.74 Å and 8 Cm at 3.14 Å [RuH₆ octahedron]", "H": "1 Ru at 1.74 Å and 4 Cm at 2.57 Å"}, "shortest_distances_of_other_pairs_Å": {"Cm–Cm": 3.63}, "lowest_mixture_of_other_formulas": [{"formula": "CmH3", "space_group": "P-3c1", "share_of_atoms": 0.889, "formation_energy_eV_per_atom": -0.609, "structure_is_by_analogy": true}, {"formula": "Ru", "share_of_atoms": 0.111}], "energy_above_that_mixture_meV_per_atom": 30}, "notes_on_the_results": {"notes": ["Through its 12 H, Cm shares faces with 6 Cm and 4 Ru, and corners with 12 Cm. Through its 6 H, Ru shares faces with 8 Cm.", "The formation energy is relative to antiferromagnetic distorted double hcp Cm, hcp Ru and H₂ molecules.", "The relaxed crystal is itself among the listed phases, one built by analogy with a form of Gd₂RuH₆."]}, "run_times": {"relaxation_and_ground_state": ["r²SCAN single point, 8 runs (spin-polarised): from 8 s (9 atoms, 432 k-points, light settings) to 32 s (9 atoms, 1,024 k-points) on 4 vCPUs (Intel Xeon), summing to 2.6 min.", "r²SCAN single point, 5 runs (spin-polarised): from 8 s (18 atoms, 256 k-points, light settings) to 73 s (36 atoms, 256 k-points) on 16 vCPUs (Intel Xeon), summing to 2.7 min.", "r²SCAN relaxation, 3 runs (spin-polarised): from 16 s (9 atoms, 432 k-points, 4 steps) to 1.7 min (36 atoms, 100 k-points, 5 steps) on 16 vCPUs (Intel Xeon), summing to 3.4 min.", "r²SCAN single point with band energies (9 atoms, 1,024 k-points, bands at 96 k-points, spin-polarised): 12 s on 16 vCPUs (Intel Xeon).", "r²SCAN single point with density of states (9 atoms, 6×6×6 k-mesh, 12×12×12 k-mesh for the density of states, spin-polarised): 13 s on 4 vCPUs (Intel Xeon).", "r²SCAN+SOC single point with density of states (9 atoms, 6×6×6 k-mesh, 12×12×12 k-mesh for the density of states): 40 s on 16 vCPUs (Intel Xeon).", "Together these used 2.1 vCPU-hours."]}}